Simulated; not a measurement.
{"formula": "Li6Sn2O7", "space_group": "P-1", "property": "effective masses", "method": {"name": "r²SCAN without spin–orbit coupling or phonons, as the bare bands' conductivity masses, averaged over each edge's carriers at 300 K", "program": "The DFT code and BoltzTraP2 26.3.1", "known_error": "We have no test on bands as narrow as its holes', whose masses depend strongly on the functional, and whose real carriers often hop as small polarons, while in our tests the electrons' masses of 12 semiconductors were 8% off HSE06's."}, "notes": ["A carrier's mass is the harmonic mean over directions.", "The distance to the next band is the least at one k-point, among the states within 0.1 eV of the edge.", "Coordinates of k are in the reciprocal axes of the conventional cell.", "The remaining notes are on the crystal's structure and ground state.", "The gap in r²SCAN is typically 20 to 30% too narrow, by our tests."], "caution": "Some of these results are doubtful; see the notes after them.", "values": {"electron_mass_mₑ": 0.47, "electron_masses_by_direction_mₑ": {"at 11° from [1−10]": 0.45, "at 7° from [11−1]": 0.46, "at 16° from [101]": 0.51}, "electron_density_of_states_mass_mₑ": 0.46, "effective_density_of_conduction_states_at_300_K_per_cm3": 8e+18, "conduction_bottom_at": "Γ", "distance_to_the_next_conduction_band_eV": 2.68, "hole_mass_mₑ": 3.5, "hole_masses_by_direction_mₑ": {"at 10° from [1−11]": 2.0, "at 15° from [10−1]": 4.2, "at 18° from [110]": 8.1}, "hole_density_of_states_mass_mₑ": 6.9, "effective_density_of_valence_states_at_300_K_per_cm3": 4.6e+20, "valence_top_at": "zone-boundary point k = (0.5, 0, −0.5)", "distance_to_the_next_valence_band_eV": 0.01}, "structure": {"cell": {"a": 5.234, "b": 5.254, "c": 5.957, "alpha": 72.48, "beta": 88.84, "gamma": 79.25}, "sites": [["Li", "2i", 0.1296, 0.2831, 0.1698], ["Li", "2i", 0.1327, 0.3317, 0.6742], ["Li", "2i", 0.4344, 0.7368, 0.5604], ["Sn", "2i", 0.357, 0.7554, 0.0689], ["O", "1a", 0, 0, 0], ["O", "2i", 0.2382, 0.5153, 0.3659], ["O", "2i", 0.2702, 0.5155, 0.8743], ["O", "2i", 0.4956, -0.0002, 0.2353]], "relaxed_in": "r²SCAN", "starting_structure": "a calculated one from the Open Quantum Materials Database"}, "ground_state": {"method": "r²SCAN", "program": "dft", "energy_above_hull_meV_per_atom": 11, "magnetic_order": "none"}, "notes_on_the_results": {"notes": ["HSE06 puts the valence top at Γ, so the holes' masses may differ from these."]}, "run_times": {"this_property": ["r²SCAN single point with band energies, 5 runs (15 atoms, 72 k-points): from 10 s (bands at 302 k-points) to 14 s (bands at 320 k-points) on 16 vCPUs (Intel Xeon), summing to 62 s.", "BoltzTraP2, band interpolation and Boltzmann transport (15 atoms, 5 bands, 730 irreducible k-points): 15 s on 4 vCPUs (AMD EPYC).", "Together these used 18 vCPU-minutes."]}}